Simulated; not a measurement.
{"formula": "Ti2CrPt2CuAl2", "space_group": "P-4m2", "property": "Bader charges", "method": {"name": "r²SCAN, with Bader's analysis of the density", "program": "our DFT code", "known_error": "In our tests on over 100 crystals, our DFT code's and VASP's mean charges of an element differed by 0.01 e in the median, and by about 0.3 e at most, in perchlorates, where our DFT code's match a calculation with all the electrons."}, "notes": ["Sites are numbered by element in the order of the structure's list, and are given only where an element's atoms differ by 0.05 e or more.", "A Bader charge is not an oxidation state: in a salt it's usually smaller, and in an alloy it also counts how the atoms share the space.", "Our own script averages the atoms' charges, and gives any maximum of the density on a bond between two like atoms of a non-metal or metalloid to those atoms.", "Electrons between the atoms, as in an electride, count as an atom's unless the density has a maximum there.", "The values leave out spin–orbit coupling.", "The remaining notes are on the crystal's structure and ground state.", "r²SCAN puts the magnetic metals Cr, Fe and Co too low in energy beside many of their compounds, so one that has been made can seem unstable, most of all where that element is among its competing phases."], "caution": "The crystal's structure or ground state is in some doubt; see the notes after the results.", "structure": {"cell": {"a": 4.284, "c": 6.147}, "sites": [["Ti", "2g", 0, 0.5, 0.2437], ["Cr", "1a", 0, 0, 0], ["Pt", "1b", 0.5, 0.5, 0], ["Pt", "1d", 0, 0, 0.5], ["Cu", "1c", 0.5, 0.5, 0.5], ["Al", "2g", 0, 0.5, 0.75]], "relaxed_in": "r²SCAN", "starting_structure": "a calculated one from the Open Quantum Materials Database"}, "values": {"mean_charges_e": {"Ti": 1.43, "Cr": -0.19, "Pt": -2.77, "Cu": -0.62, "Al": 1.75}, "charges_of_unlike_sites_e": {"Pt1": -2.86, "Pt2": -2.69}, "mean_basin_volumes_Å3": {"Ti": 9.4, "Cr": 14.0, "Pt": 26.0, "Cu": 14.8, "Al": 6.7}}, "ground_state": {"method": "r²SCAN", "program": "our DFT code", "energy_above_hull_meV_per_atom": 52, "magnetic_order": "antiferromagnetic"}, "notes_on_the_results": {"notes": ["The remaining notes are on the crystal's structure and ground state.", "Only some starts reach its moments, and DFT often gives such a metal moments that the real one lacks, so this one's may not be real."]}, "run_times": {"this_property": ["Our DFT code, r²SCAN single point with Bader charges (16 atoms, 384 k-points, spin-polarised): 32 s on 16 vCPUs (AMD EPYC)."]}}